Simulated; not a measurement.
{"material": "amorphous Ga₂O₃", "defect": "interstitial F", "method": "These results are calculated by density functional theory, in the hybrid HSE06 unless a key names another functional. The film is modelled by 6 periodic cells, with no surface, which were chosen from 8 for a low energy and a wide gap. First the learned potential PET-MAD-S 1.6 quenched them from the melt at about 50 K/ps, with springs to keep hot anions from pairing. r²SCAN then aged each by keeping whichever of over 100 local disturbances lowered it, and r²SCAN+rVV10 relaxed it to zero stress. Plain r²SCAN then relaxed its atoms once more. Each site is a random hollow of a cell. The film only relaxes about the defect, and isn't melted or annealed with it, so an impurity that was there during growth may be bonded otherwise. The search can move the defect by a bond or more, and to another place at each charge. Our plane-wave PAW DFT code relaxed each charge at fixed volume and spin, first in r²SCAN (500 eV) from distorted starts and from the neighbouring charges' structures, and then in HSE06 (450 eV) from the best of those, at the k-point (¼, ¼, ¼), with Γ too for the band edges. Spin–orbit coupling and zero-point motion are left out. Charged cells have Kumagai and Oba's correction, and vertical levels that of Gake et al., both in our own code, with the film's dielectric constants from perturbation theory in r²SCAN, at Γ in one to three of its cells.", "known_error": "In our tests, mostly on vacancies, H and main-group guests in oxides and nitrides, a site's thermodynamic level in HSE06 moved by 0.05 eV in VASP at the same structures (root mean square), by 0.2 in a cell four times as large, and by 0.2 with 60% more starts, which moved a mean of six sites by 0.1. Most hardly moved, and a few by 1 eV or more. Those starts moved HSE06's vertical levels by 0.4 eV, and formation energies in both HSE06 and r²SCAN by 0.2, apart from two sites in Si₃N₄. Where we compared them, HSE06's gaps of such cells lay from about 1.5 eV under measured ones (SiO₂ and AlN) to about 1 over (Nb₂O₅), so whether a level near an edge is in a real film's gap isn't settled.", "check_against_measurements": "In HSE06, eleven vertical levels in amorphous oxides were 0.9 eV from measured absorption, photoemission and detrapping energies (root mean square), which misses our bar of 0.6, though an absorption also has the attraction that these leave out. The error in a change was 1.2 eV, against 2.1 for predicting none. HSE06's thermodynamic levels in two silicate glasses failed against redox potentials in melts: under 80% of pairs were in order, and changes were worse than predicting none. A melt compensates each charge and these cells don't, and the errors follow the defect's charge, by about 1 eV for each unit.", "definitions": "A level is the Fermi level at which two relaxed charges are equal in energy, whatever barrier lies between them. A vertical level keeps the atoms of its first charge, and has no attraction between electron and hole. Each method's edges are its own highest filled and lowest empty levels of the same cell with nothing added. They can be tail states, and they and the film's own traps can lie on the miscoordinated atoms that a fast quench leaves. U is the level at which a charge gains an electron less that at which it loses one. It is given only at sites where every carrier is on or beside the defect, so its mean needn't be the difference of the mean levels. A carrier counts as spread if under about half of it lies in a sphere of 15 atoms' volume. So small a cell can't hold a shallow, hydrogen-like state. A state with no unpaired electron is spin-restricted. Each method has its own state of each charge, which is the lowest that it found, except that one with a spread carrier has to be 0.7 eV lower to count, and one with a carrier trapped elsewhere 0.5 eV. Charges that weren't tried can be lower, as the film itself can trap further carriers. A bond is any contact within 0.45 Å of the covalent radii's sum that no third atom bridges at over 80°. Formation energies have the Fermi level at the method's own valence edge, and exchange atoms with F₂ molecules. They leave out what the glass itself gained, where undoing the defect shows a gain.", "charges_tried": ["0", "−1"], "sites": 6, "levels": [{"charges": "0/−1", "above_valence_edge_in_hse06_ev": {"mean": 1.03, "standard_deviation": 0.2, "sites": 6}, "below_conduction_edge_in_hse06_ev": {"mean": 2.72, "standard_deviation": 0.16, "sites": 6}, "above_valence_edge_by_site_in_hse06_ev": [1.15, 0.91, 1.13, 0.94, 1.3, 0.76], "above_valence_edge_where_all_carriers_are_on_or_beside_the_defect_in_hse06_ev": {"mean": 0.98, "standard_deviation": 0.16, "sites": 5}, "above_valence_edge_in_r2scan_ev": {"mean": 0.3, "standard_deviation": 0.23, "sites": 6}, "notes_on_hse06": ["At 4 of the 6 sites the spin changes on the atoms beside the F, and hardly on the F itself.", "At 1 of the 6 sites a carrier lies mainly on the film's atoms beyond the defect's first neighbours at charge 0, in a trap that the film has anyway or that the defect made."]}], "vertical_levels": [{"from_charge": "0", "to_charge": "−1", "above_valence_edge_in_hse06_ev": {"mean": 2.8, "standard_deviation": 0.29, "sites": 5}, "below_conduction_edge_in_hse06_ev": {"mean": 0.95, "standard_deviation": 0.3, "sites": 5}, "above_valence_edge_by_site_in_hse06_ev": [2.96, 2.7, 2.71, 3.2, null, 2.43], "notes_on_hse06": ["At 1 of the 6 sites there is no value, as a carrier lay away from the defect, the orbital nearest the gap wasn't the defect's, the changed state wasn't found on it, or a calculation failed. The mean leaves such sites out."]}], "states_in_hse06": [{"charge": "0", "sites_by_where_its_carriers_lie": {"on or beside the defect": 5, "some trapped elsewhere in the film": 1}, "sites_where_it_is_the_lowest_of_the_charges_tried_somewhere_in_the_gap": 6, "sites_by_unpaired_electrons": {"1": 6}, "sites_by_element_with_most_spin": {"O": 6}, "the_guests_spin_and_bonds_are_of": "the 5 of these sites with no carrier elsewhere", "spin_on_the_added_F_where_the_state_has_unpaired_electrons": {"mean": 0.1, "standard_deviation": 0.11, "sites": 5}, "bonds_of_the_added_F": {"Ga": {"mean_number": 1.6, "mean_length_angstrom": 1.96}}, "formation_energy_in_hse06_ev": {"mean": -0.57, "standard_deviation": 0.37, "sites": 6}, "formation_energy_in_r2scan_ev": {"mean": -0.98, "standard_deviation": 0.39, "sites": 6}}, {"charge": "−1", "sites_where_it_is_the_lowest_of_the_charges_tried_somewhere_in_the_gap": 6, "sites_by_unpaired_electrons": {"0": 6}, "bonds_of_the_added_F": {"Ga": {"mean_number": 1.7, "mean_length_angstrom": 1.96}}, "formation_energy_in_hse06_ev": {"mean": 0.46, "standard_deviation": 0.32, "sites": 6}, "formation_energy_in_r2scan_ev": {"mean": -0.68, "standard_deviation": 0.34, "sites": 6}}], "film": {"cells": 6, "atoms_in_a_cell": {"Ga": 42, "O": 63}, "atoms_of_all_its_cells_by_number_of_bonds_in_r2scan": {"Ga": {"4": 111, "5": 120, "6": 21}, "O": {"2": 10, "3": 322, "4": 46}}, "density_in_r2scan_rvv10_g_per_cm3": 5.35, "static_dielectric_constant_in_r2scan": 11.3, "electronic_dielectric_constant_in_r2scan": 3.55, "gap_in_hse06_ev": 3.75, "gap_in_r2scan_ev": 2.55, "cells_found_to_trap_one_hole_stably_with_nothing_added_in_hse06": "6 of 6", "level_of_that_hole_above_valence_edge_in_hse06_ev": {"mean": 0.84, "standard_deviation": 0.19, "sites": 6}, "cells_found_to_trap_one_electron_stably_with_nothing_added_in_hse06": "0 of 6"}, "run_times": ["a batch of r²SCAN relaxations in our DFT code, 62 runs (105 to 106 atoms): 14 to 1,492 s each on 16 vCPUs (AMD EPYC).", "a batch of r²SCAN single points in our DFT code, 6 runs (105 atoms): 9 to 13 s each on 16 vCPUs (AMD EPYC).", "a batch of HSE06 relaxations in our DFT code, 26 runs (2 to 106 atoms): 12 to 739 s each on 16 vCPUs (AMD EPYC).", "a batch of HSE06 single points in our DFT code, 11 runs (105 to 106 atoms): 29 to 486 s each on 16 vCPUs (AMD EPYC)."]}